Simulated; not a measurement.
{"formula": "CsRbCdGe", "space_group": "Amm2", "property": "refractive index and optical absorption", "method": {"name": "r²SCAN by independent particles, moved to HSE06's gap, without excitons, local fields, phonons or spin–orbit coupling", "program": "dft", "known_error": "In our tests on 54 crystals with direct gaps over 1.2 eV, it missed the refractive index measured below the gap by 3% on average, while Abbe numbers were about a quarter too high, and absorption near the edge was often only half the measured."}, "caution": "The crystal's structure or ground state is in some doubt; see the notes after the results.", "structure": {"cell": {"a": 6.636, "b": 11.4, "c": 8.389}, "sites": [["Cs", "4d", 0, 0.1687, 0], ["Rb", "4e", 0.5, 0.1683, 0.2827], ["Cd", "4c", 0.2493, 0, 0.6364], ["Ge", "2a", 0, 0, 0.3972], ["Ge", "2b", 0.5, 0, 0.8754]], "relaxed_in": "r²SCAN", "starting_structure": "a calculated one from the Open Quantum Materials Database"}, "values": {"refractive_index_at_long_wavelengths": 3.15, "electronic_permittivity": 9.95, "refractive_index_at_589_nm": 3.52, "refractive_index_at_589_nm_by_polarisation": {"along a": 4.01, "along b": 2.75, "along c": 3.71}, "birefringence_at_long_wavelengths": 0.544, "birefringence_at_589_nm": 1.261, "abbe_number": null, "onset_of_direct_absorption_at_1_per_μm_eV": 0.95, "onset_above_band_gap_eV": 0.47, "onset_of_direct_absorption_at_10_per_μm_eV": 1.55, "direct_absorption_at_589_nm_per_μm": 38, "efficiency_of_an_ideal_solar_cell_0.5_μm_thick_by_direct_absorption_percent": 11.3}, "ground_state": {"method": "r²SCAN", "program": "dft", "energy_above_hull_meV_per_atom": 7, "magnetic_order": "none"}, "notes_on_the_results": {"notes": ["Every transition is moved up by 0.15 eV, which makes the least direct gap 0.48 eV, as in HSE06. That is also its band gap.", "The transition across r²SCAN's least direct gap, at Γ, is weak: its Kane energy 2|p|²/m is 0.21 eV, as a mean over polarisations (0.00 along a, 0.63 along b and 0.00 along c). The first transition at that point whose mean Kane energy is 1 eV or more lies 1.28 eV higher.", "Direct absorption that is under 1 per μm, but can still matter in a thick piece, begins at the least direct gap of 0.48 eV.", "Some polarisation reaches 1 per μm at 0.51 eV, and at 1.32 eV all of them do, a spread of 0.81 eV. By axis, it is first reached at 1.32 eV along a, 0.51 eV along b and 0.99 eV along c.", "Up to 7 eV, the mean ε₂, smoothed by 0.1 eV, has a peak of 15 at 2.4 eV.", "Light of 589 nm lies above the direct gap, so the index there is the real part of a complex one, which we haven't tested and which can change fast with the wavelength. The mean index doesn't rise from 656 nm to 486, where it is 3.73 and 2.98, so it has no Abbe number.", "Sunlight (AM1.5G) offers 66.8 mA/cm² above the band gap of 0.48 eV, of which a film 500 nm thick on a mirror, with no reflection at its front, absorbs 55.8. With only the radiative loss of a perfect absorber with that gap, a film's efficiency would be 11.3%.", "The onsets share the error of HSE06's gap. In our tests on 27 semiconductors to which it gave under 1 eV, HSE06 missed the measured gap by 0.2 eV on average.", "The remaining notes are on the crystal's structure and ground state.", "In r²SCAN, a gap as narrow as this crystal's is often half the real one, or less."]}, "run_times": {"this_property": ["HSE06 single point with band energies (8 atoms, 60 k-points, bands at 3 k-points): 27 s on 16 vCPUs (Intel Xeon).", "r²SCAN single point with independent-particle optics (8 atoms, 120 k-points, 60-point k-mesh for the optics, 106 bands, k·p interpolation between the k-points): 96 s on 4 vCPUs (Intel Xeon).", "r²SCAN single point with independent-particle optics (8 atoms, 120 k-points, 1 k-point for the optics, 12 empty bands): 29 s on 4 vCPUs (Intel Xeon).", "Together these used 16 vCPU-minutes."]}}